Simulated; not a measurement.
{"formula": "Rh2NiSn", "space_group": "Fm-3m", "property": "orbital make-up of the electronic states", "method": {"name": "r²SCAN, with Löwdin's projections of the states", "program": "our DFT code", "known_error": "In our tests on 61 crystals, our DFT code and VASP agreed within 0.05 eV on a centre and 1 point on a share nine times in ten, but another choice of orbitals often changes a share by 10 to 60% of itself, and typically moves a centre by 0.1 eV, or by 0.3 for an early metal's d and 0.7 for a metal's p."}, "notes": ["Our DFT code projects the states on free atoms' orbitals, made orthogonal by Löwdin's method, and our own script averages over energy, so counts and shares are approximate.", "A shell's centre is the mean energy of the middle 80% of its filled states, over all its element's atoms, and its marks are the means around their 10% and 90% points. Its count includes its share of the bonds, so a formally empty shell has one too.", "Energies are from the Fermi level, and states are counted down to −12 eV, or −17 for Sn 5s and Sn 5p. A shell may have gaps between its marks, so its centre is a mean and needn't be a level. Weight in a distant band can pull a mark far out, and the centre too.", "Densities of states are of both spins, and are converged to about 5%, except beside narrow peaks and in dips. Those at the Fermi level are averaged over about 0.1 eV, so beside a steep edge they take in its tail.", "The rest of the states lies in shells that aren't named, such as most elements' outer s, or in no orbital, as between the atoms. Most metals' empty p shells aren't projected on, so their neighbours' counts and shares take in part of that weight.", "These states are calculated without spin–orbit coupling, which would split Sn 5p.", "The remaining notes are on the crystal's structure and ground state.", "A real form can lie above another if it is made at high pressure or temperature. DFT can also misrank two forms, as r²SCAN puts rutile above anatase, and hcp Co above bcc.", "r²SCAN can give a metal moments that are too large, or that the real one lacks, and can choose the wrong order."], "caution": "The crystal's structure or ground state is in some doubt; see the notes after the results.", "values": {"filled_shells": {"Rh 4d": {"electrons_per_atom": 8.5, "centre_eV": -2.78, "lower_mark_eV": -5.0, "upper_mark_eV": -1.0}, "Ni 3d": {"electrons_per_atom": 8.7, "centre_eV": -2.21, "lower_mark_eV": -4.1, "upper_mark_eV": -0.8}, "Sn 5s": {"electrons_per_atom": 1.3, "centre_eV": -8.8, "lower_mark_eV": -10.0, "upper_mark_eV": -4.0}, "Sn 5p": {"electrons_per_atom": 2.7, "centre_eV": -4.5, "lower_mark_eV": -6.3, "upper_mark_eV": -1.8}}, "states_at_the_fermi_level_per_eV_per_atom": 0.52, "mean_states_per_eV_per_atom_in_ranges_from_the_fermi_level": {"−1.5 to 0 eV": 1.1, "−0.3 to 0 eV": 0.48, "0 to 0.3 eV": 0.87, "0 to 1.5 eV": 0.57}, "shares_at_the_fermi_level_percent": {"Ni 3d": 48, "Rh 4d": 44, "Sn 5p": 5, "the rest": 3}, "states_at_the_fermi_level_per_eV_per_atom_of_its_element": {"Rh 4d": 0.46, "Ni 3d": 1.0, "Sn 5s": 0.008, "Sn 5p": 0.1}}, "structure": {"cell": {"a": 6.15}, "sites": [["Rh", "8c", 0.25, 0.25, 0.25], ["Ni", "4a", 0, 0, 0], ["Sn", "4b", 0.5, 0.5, 0.5]], "relaxed_in": "r²SCAN", "starting_structure": "a measured one from the Crystallography Open Database"}, "ground_state": {"method": "r²SCAN", "program": "our DFT code", "energy_above_hull_meV_per_atom": 7, "magnetic_order": "antiferromagnetic"}, "notes_on_the_results": {"notes": ["Within 1.5 eV of the Fermi level the density of states, per eV and atom and averaged over about 0.1 eV, is highest (2.33) at −1.15 eV. Within 1.5 eV of the Fermi level it is lowest (0.36) at the upper end of that range.", "The remaining notes are on the crystal's structure and ground state.", "The crystal lies 7 meV per atom above another structure of this formula, one built by analogy with a form of Rh₂FeSn, in space group I4/mmm.", "A non-collinear magnetic order, of which none was calculated, is likely to be lower.", "In its magnetic order, a distortion shifts atoms by up to 0.05 Å, which is averaged out in the structure that is given."]}, "run_times": {"this_property": ["Our DFT code, r²SCAN single point with density of states (16 atoms, 10×10×10 k-mesh, 18×18×18 k-mesh for the density of states, spin-polarised): 4.0 min on 16 vCPUs (Intel Xeon)."]}}